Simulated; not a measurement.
{"formula": "AgGaO2", "space_group": "R-3m", "property": "the elastic constants, and the bulk, shear and Young's moduli", "method": {"name": "small strains, starting from the crystal as relaxed in r²SCAN+rVV10", "program": "our DFT code", "run_in": "r²SCAN+rVV10", "as_run": ["Our DFT code strained the relaxed crystal, in r²SCAN+rVV10."], "in_general": "The cell is strained slightly along each independent direction, its atoms are relaxed, and the elastic constants are read from the stresses, in the ground state's own method and magnetic order. The moduli are Hill's means for a dense polycrystal at 0 K. They say how a perfect crystal gives at first, and nothing of when it yields or breaks. Our DFT code, VASP or ABINIT gives the forces and stresses, and our own scripts fit the constants to them. Outside our DFT code they also relax the atoms, and they correct VASP's stress for its cutoff."}, "notes": ["Our DFT code strained the relaxed crystal, in r²SCAN+rVV10."], "caution": "Some of these results are doubtful; see the notes after them.", "structure": {"cell": {"a": 2.971, "c": 18.587}, "sites": [["Ag", "3a", 0, 0, 0], ["Ga", "3b", 0, 0, 0.5], ["O", "6c", 0, 0, 0.1127]], "relaxed_in": "r²SCAN+rVV10", "starting_structure": "a calculated one from the Open Quantum Materials Database"}, "values": {"bulk_modulus_in_GPa": 166, "shear_modulus_in_GPa": 48, "Young's_modulus_in_GPa": 132}, "notes_on_the_results": {"notes": ["Elastic constants in GPa (atoms relaxed under strains of about 1%, x along a and y in the plane of a and b): C₁₁ = 267, C₁₂ = 96.9, C₁₃ = 83.5, C₃₃ = 465, C₄₄ = 12.2, C₁₄ = 2.4.", "A polycrystal, by Hill's mean: bulk modulus 166 GPa, shear modulus 48.3 GPa, Young's modulus 132 GPa, Poisson's ratio 0.37. The crystal is so anisotropic that the mean is only a rough guide, since Reuss's and Voigt's bounds put the shear modulus between 25.6 and 71.0 GPa."]}, "run_times": {"this_calculation": ["Our DFT code, r²SCAN+rVV10 relaxation in a fixed cell for the elastic constants, 4 runs (4 atoms, 400 k-points, 3 steps): 7 to 8 s each on 16 vCPUs (AMD EPYC), summing to 29 s."]}}